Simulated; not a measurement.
{"series": "On amorphous HfF₄, one Hf atom takes 1 of an anionic ligand in exchange for the surface's halide", "what_changes": "the ligand", "about": "These values are gathered from the members' own records, and the series may have further members that aren't given here. A pair of members is compared in the methods that have both. The methods disagree on it if two put it in opposite orders, each by more than any stated margin, and it's otherwise too close to tell if one is within that margin. Signs are counted likewise. A percentage is null where the mean size is within the margin. Agreement between methods doesn't show that they're right.", "quantities": [{"quantity": "the energy to take up the last ligand from its acid, in eV", "methods_and_checks": ["A model of a step in thermal atomic layer etching. Materials and reagents are varied systematically, so this pair needn't be a known or workable etch. Each value is the energy of its equation's right side less the left, so a large positive one is a very unfavourable step. What isn't in square brackets is a gas. Each gas is the one written molecule, though some would condense or form dimers, as those of Al and Ga do strongly. Plane-wave PAW DFT, with no zero-point terms. Learned potentials proposed the structures, r²SCAN+rVV10 converged them, and any other method is a single point on those. RPBE has no dispersion term, so can put a state that dispersion binds, as it does a large adsorbed molecule, far too high. This sort missed our check against the temperatures at which chlorosilanes and TiCl₄ begin to etch fluoride powders, which tests only an order. Over 17 cases, the energy of an atom's whole removal from one flat face in r²SCAN+rVV10 put 28 of 38 like pairs (74%) in the measured order, where the mark was 75% and chance gives 50%. Those cases rest on seven slabs, and no other ligand or sort of surface was tested. With two or more ligands on the atom, one search alone can miss a far lower form. "], "members": [{"member": "Br", "note": "[surface] + HBr → [Hf with 1 Br] + HF. Its own record lists a doubt.", "r²SCAN+rVV10": 0.17, "HSE06-D3(BJ)": 0.06, "rev-vdW-DF2": 0.22, "ωB97M-V": 0.17}, {"member": "CH₃", "note": "[surface] + CH₄ → [Hf with 1 CH₃] + HF. Its own record lists a doubt.", "r²SCAN+rVV10": 2.37, "HSE06-D3(BJ)": 2.22, "rev-vdW-DF2": 2.3, "RPBE": 2.4, "ωB97M-V": 2.27}, {"member": "Cl", "note": "[surface] + HCl → [Hf with 1 Cl] + HF. Its own record lists a doubt.", "r²SCAN+rVV10": 0.19, "HSE06-D3(BJ)": 0.1, "rev-vdW-DF2": 0.21, "RPBE": 0.33, "ωB97M-V": 0.17}, {"member": "C₂H₅", "note": "[surface] + C₂H₆ → [Hf with 1 C₂H₅] + HF. Its own record lists a doubt.", "r²SCAN+rVV10": 2.24, "HSE06-D3(BJ)": 2.16, "rev-vdW-DF2": 2.25, "ωB97M-V": 2.22}, {"member": "H", "note": "[surface] + H₂ → [Hf with 1 H] + HF. With 1 H, 1 H lies under the surface, and no way there was calculated. So that state's energy isn't that of binding on top. Its own record lists a doubt.", "r²SCAN+rVV10": 1.99, "HSE06-D3(BJ)": 1.69, "rev-vdW-DF2": 1.81, "RPBE": 1.53, "ωB97M-V": 1.9}, {"member": "HCOO", "note": "[surface] + HCOOH → [Hf with 1 HCOO] + HF. Its own record lists a doubt.", "r²SCAN+rVV10": -0.37, "HSE06-D3(BJ)": -0.33, "rev-vdW-DF2": -0.23, "RPBE": 0.22, "ωB97M-V": -0.41}, {"member": "I", "note": "[surface] + HI → [Hf with 1 I] + HF. Its own record lists a doubt.", "r²SCAN+rVV10": 0.3, "HSE06-D3(BJ)": 0.15, "rev-vdW-DF2": 0.37, "RPBE": 0.58, "ωB97M-V": 0.3}, {"member": "Me₂amd", "note": "[surface] + H(Me₂amd) → [Hf with 1 Me₂amd] + HF. Me₂amd is N,N'-dimethylacetamidinate. Its own record lists a doubt.", "HSE06-D3(BJ)": -0.62, "rev-vdW-DF2": -0.42, "RPBE": 0.34}, {"member": "NMe₂", "note": "[surface] + HNMe₂ → [Hf with 1 NMe₂] + HF. NMe₂ is dimethylamide. Its own record lists a doubt.", "r²SCAN+rVV10": 0.78, "HSE06-D3(BJ)": 0.72, "rev-vdW-DF2": 0.77, "RPBE": 1.19, "ωB97M-V": 0.77}, {"member": "OCH₃", "note": "[surface] + CH₃OH → [Hf with 1 OCH₃] + HF. Its own record lists a doubt.", "r²SCAN+rVV10": 0.02, "HSE06-D3(BJ)": -0.03, "rev-vdW-DF2": 0.01, "RPBE": 0.25, "ωB97M-V": 0.01}, {"member": "acac", "note": "[surface] + Hacac → [Hf with 1 acac] + HF. acac is acetylacetonate. Its own record lists a doubt.", "HSE06-D3(BJ)": -0.99, "rev-vdW-DF2": -0.79, "RPBE": -0.19, "ωB97M-V": -1.0}, {"member": "hfac", "note": "[surface] + Hhfac → [Hf with 1 hfac] + HF. hfac is hexafluoroacetylacetonate. Its own record lists a doubt.", "r²SCAN+rVV10": -0.64, "HSE06-D3(BJ)": -0.61, "rev-vdW-DF2": -0.46, "RPBE": 0.18, "ωB97M-V": -0.68}]}, {"quantity": "the energy for the atom to leave with its ligands, in eV", "methods_and_checks": ["A model of a step in thermal atomic layer etching. Materials and reagents are varied systematically, so this pair needn't be a known or workable etch. Each value is the energy of its equation's right side less the left, so a large positive one is a very unfavourable step. What isn't in square brackets is a gas. Each gas is the one written molecule, though some would condense or form dimers, as those of Al and Ga do strongly. Plane-wave PAW DFT, with no zero-point terms. Learned potentials proposed the structures, r²SCAN+rVV10 converged them, and any other method is a single point on those. RPBE has no dispersion term, so can put a state that dispersion binds, as it does a large adsorbed molecule, far too high. This sort missed our check against the temperatures at which chlorosilanes and TiCl₄ begin to etch fluoride powders, which tests only an order. Over 17 cases, the energy of an atom's whole removal from one flat face in r²SCAN+rVV10 put 28 of 38 like pairs (74%) in the measured order, where the mark was 75% and chance gives 50%. Those cases rest on seven slabs, and no other ligand or sort of surface was tested. With two or more ligands on the atom, one search alone can miss a far lower form. "], "members": [{"member": "Br", "note": "[Hf with 1 Br] → [vacancy] + HfF₃Br. Its own record lists a doubt.", "r²SCAN+rVV10": 3.0, "HSE06-D3(BJ)": 2.77, "rev-vdW-DF2": 2.22, "ωB97M-V": 3.06}, {"member": "CH₃", "note": "[Hf with 1 CH₃] → [vacancy] + HfF₃(CH₃). Its own record lists a doubt.", "r²SCAN+rVV10": 2.91, "HSE06-D3(BJ)": 2.66, "rev-vdW-DF2": 2.13, "ωB97M-V": 2.99}, {"member": "Cl", "note": "[Hf with 1 Cl] → [vacancy] + HfF₃Cl. Its own record lists a doubt.", "r²SCAN+rVV10": 2.99, "HSE06-D3(BJ)": 2.75, "rev-vdW-DF2": 2.22, "ωB97M-V": 3.06}, {"member": "C₂H₅", "note": "[Hf with 1 C₂H₅] → [vacancy] + HfF₃(C₂H₅). Its own record lists a doubt.", "r²SCAN+rVV10": 3.1, "HSE06-D3(BJ)": 2.8, "rev-vdW-DF2": 2.25, "ωB97M-V": 3.14}, {"member": "H", "note": "[Hf with 1 H] → [vacancy] + HfHF₃. With 1 H, 1 H lies under the surface, and no way there was calculated. So that state's energy isn't that of binding on top. Its own record lists a doubt.", "r²SCAN+rVV10": 3.17, "HSE06-D3(BJ)": 2.99, "rev-vdW-DF2": 2.5, "RPBE": 1.16, "ωB97M-V": 3.15}, {"member": "HCOO", "note": "[Hf with 1 HCOO] → [vacancy] + HfF₃(HCOO). Its own record lists a doubt.", "r²SCAN+rVV10": 3.55, "HSE06-D3(BJ)": 3.25, "rev-vdW-DF2": 2.72, "RPBE": 0.9, "ωB97M-V": 3.62}, {"member": "I", "note": "[Hf with 1 I] → [vacancy] + HfF₃I. Its own record lists a doubt.", "r²SCAN+rVV10": 3.01, "HSE06-D3(BJ)": 2.8, "rev-vdW-DF2": 2.22, "ωB97M-V": 3.07}, {"member": "Me₂amd", "note": "[Hf with 1 Me₂amd] → [vacancy] + HfF₃(Me₂amd). Its own record lists a doubt.", "r²SCAN+rVV10": 3.74, "HSE06-D3(BJ)": 3.47, "rev-vdW-DF2": 2.89, "ωB97M-V": 3.79}, {"member": "NMe₂", "note": "[Hf with 1 NMe₂] → [vacancy] + HfF₃(NMe₂). Its own record lists a doubt.", "r²SCAN+rVV10": 3.32, "HSE06-D3(BJ)": 3.04, "rev-vdW-DF2": 2.51, "ωB97M-V": 3.38}, {"member": "OCH₃", "note": "[Hf with 1 OCH₃] → [vacancy] + HfF₃(OCH₃). Its own record lists a doubt.", "r²SCAN+rVV10": 3.34, "HSE06-D3(BJ)": 3.07, "rev-vdW-DF2": 2.56, "ωB97M-V": 3.38}, {"member": "acac", "note": "[Hf with 1 acac] → [vacancy] + HfF₃(acac). Its own record lists a doubt.", "r²SCAN+rVV10": 3.62, "HSE06-D3(BJ)": 3.42, "rev-vdW-DF2": 2.84, "ωB97M-V": 3.68}, {"member": "hfac", "note": "[Hf with 1 hfac] → [vacancy] + HfF₃(hfac). Its own record lists a doubt.", "r²SCAN+rVV10": 3.5, "HSE06-D3(BJ)": 3.22, "rev-vdW-DF2": 2.68, "ωB97M-V": 3.56}]}, {"quantity": "the energy of the whole removal from this site, in eV", "methods_and_checks": ["A model of a step in thermal atomic layer etching. Materials and reagents are varied systematically, so this pair needn't be a known or workable etch. Each value is the energy of its equation's right side less the left, so a large positive one is a very unfavourable step. What isn't in square brackets is a gas. Each gas is the one written molecule, though some would condense or form dimers, as those of Al and Ga do strongly. Plane-wave PAW DFT, with no zero-point terms. Learned potentials proposed the structures, r²SCAN+rVV10 converged them, and any other method is a single point on those. RPBE has no dispersion term, so can put a state that dispersion binds, as it does a large adsorbed molecule, far too high. This sort missed our check against the temperatures at which chlorosilanes and TiCl₄ begin to etch fluoride powders, which tests only an order. Over 17 cases, the energy of an atom's whole removal from one flat face in r²SCAN+rVV10 put 28 of 38 like pairs (74%) in the measured order, where the mark was 75% and chance gives 50%. Those cases rest on seven slabs, and no other ligand or sort of surface was tested. With two or more ligands on the atom, one search alone can miss a far lower form. "], "members": [{"member": "Br", "note": "[surface] + HBr → [vacancy] + HfF₃Br + HF. Its own record lists a doubt.", "r²SCAN+rVV10": 3.17, "HSE06-D3(BJ)": 2.83, "rev-vdW-DF2": 2.44, "ωB97M-V": 3.23}, {"member": "CH₃", "note": "[surface] + CH₄ → [vacancy] + HfF₃(CH₃) + HF. Its own record lists a doubt.", "r²SCAN+rVV10": 5.27, "HSE06-D3(BJ)": 4.87, "rev-vdW-DF2": 4.43, "RPBE": 2.91, "ωB97M-V": 5.26}, {"member": "Cl", "note": "[surface] + HCl → [vacancy] + HfF₃Cl + HF. Its own record lists a doubt.", "r²SCAN+rVV10": 3.18, "HSE06-D3(BJ)": 2.85, "rev-vdW-DF2": 2.43, "ωB97M-V": 3.23}, {"member": "C₂H₅", "note": "[surface] + C₂H₆ → [vacancy] + HfF₃(C₂H₅) + HF. Its own record lists a doubt.", "r²SCAN+rVV10": 5.34, "HSE06-D3(BJ)": 4.96, "rev-vdW-DF2": 4.5, "RPBE": 3.02, "ωB97M-V": 5.35}, {"member": "H", "note": "[surface] + H₂ → [vacancy] + HfHF₃ + HF. Its own record lists a doubt.", "r²SCAN+rVV10": 5.15, "HSE06-D3(BJ)": 4.68, "rev-vdW-DF2": 4.31, "RPBE": 2.7, "ωB97M-V": 5.05}, {"member": "HCOO", "note": "[surface] + HCOOH → [vacancy] + HfF₃(HCOO) + HF. Its own record lists a doubt.", "r²SCAN+rVV10": 3.17, "HSE06-D3(BJ)": 2.92, "rev-vdW-DF2": 2.48, "RPBE": 1.12, "ωB97M-V": 3.21}, {"member": "I", "note": "[surface] + HI → [vacancy] + HfF₃I + HF. Its own record lists a doubt.", "r²SCAN+rVV10": 3.31, "HSE06-D3(BJ)": 2.95, "rev-vdW-DF2": 2.59, "RPBE": 1.06, "ωB97M-V": 3.37}, {"member": "Me₂amd", "note": "[surface] + H(Me₂amd) → [vacancy] + HfF₃(Me₂amd) + HF. Its own record lists a doubt.", "r²SCAN+rVV10": 3.19, "HSE06-D3(BJ)": 2.86, "rev-vdW-DF2": 2.47, "RPBE": 1.17, "ωB97M-V": 3.2}, {"member": "NMe₂", "note": "[surface] + HNMe₂ → [vacancy] + HfF₃(NMe₂) + HF. Its own record lists a doubt.", "r²SCAN+rVV10": 4.1, "HSE06-D3(BJ)": 3.76, "rev-vdW-DF2": 3.28, "RPBE": 1.88, "ωB97M-V": 4.15}, {"member": "OCH₃", "note": "[surface] + CH₃OH → [vacancy] + HfF₃(OCH₃) + HF. Its own record lists a doubt.", "r²SCAN+rVV10": 3.36, "HSE06-D3(BJ)": 3.04, "rev-vdW-DF2": 2.56, "RPBE": 1.13, "ωB97M-V": 3.39}, {"member": "acac", "note": "[surface] + Hacac → [vacancy] + HfF₃(acac) + HF. Its own record lists a doubt.", "r²SCAN+rVV10": 2.7, "HSE06-D3(BJ)": 2.43, "rev-vdW-DF2": 2.05, "ωB97M-V": 2.68}, {"member": "hfac", "note": "[surface] + Hhfac → [vacancy] + HfF₃(hfac) + HF. Its own record lists a doubt.", "r²SCAN+rVV10": 2.86, "HSE06-D3(BJ)": 2.61, "rev-vdW-DF2": 2.21, "ωB97M-V": 2.88}]}]}